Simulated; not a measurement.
{"formula": "CsSnI3", "space_group": "Pnma", "property": "spin–orbit splittings at the band edges", "method": {"name": "r²SCAN with spin–orbit coupling", "program": "dft", "known_error": "In our tests on 11 semiconductors with no atom heavier than tellurium, r²SCAN's split-off energies were typically 5% under the measured ones (in Carrier and Wei, arXiv:cond-mat/0403409), while its gaps are usually too narrow, and its spin splittings have had only one test against measurement (Sakano et al., arXiv:1205.3005)."}, "notes": ["The bands, and so the gap, were made self-consistent with spin–orbit coupling, with no atom moved.", "The crystal has an inversion, which with time reversal keeps every level twofold, so no band's spins are split.", "Coordinates of k are in the reciprocal axes of the conventional cell.", "The remaining notes are on the crystal's structure and ground state.", "The gap of a halide in r²SCAN+rVV10 is typically 25 to 35% too narrow, by our tests.", "With spin–orbit coupling a gap in r²SCAN+rVV10 is usually too narrow, so it needn't be nearer the real one than the gap without."], "caution": "The crystal's structure or ground state is in some doubt; see the notes after the results.", "values": {"r²SCAN_gap_without_the_coupling_eV": 2.33, "r²SCAN_gap_with_the_coupling_eV": 2.18, "valence_top_at": "near k = (0, 0.17, 0)", "conduction_bottom_at": "near k = (0.42, 0, 0)", "valence_spin_splitting_meV": 0, "valence_spin_splitting_coefficient_α_eV_Å": 0, "conduction_spin_splitting_meV": 0, "conduction_spin_splitting_coefficient_α_eV_Å": 0}, "structure": {"cell": {"a": 10.393, "b": 4.711, "c": 17.707}, "sites": [["Cs", "4c", 0.0856, 0.25, 0.1694], ["Sn", "4c", 0.3442, 0.25, 0.9383], ["I", "4c", 0.204, 0.25, 0.791], ["I", "4c", 0.3349, 0.25, 0.4993], ["I", "4c", 0.4678, 0.25, 0.1183]], "relaxed_in": "r²SCAN+rVV10", "starting_structure": "a measured one from the Crystallography Open Database"}, "ground_state": {"method": "r²SCAN+rVV10", "program": "dft", "energy_above_hull_meV_per_atom": 0, "magnetic_order": "none"}, "notes_on_the_results": {"notes": ["Without the coupling, neither edge is a threefold level that lies clear of the other bands, so no split-off energy is given.", "The remaining notes are on the crystal's structure and ground state.", "The ground state's band edges weren't searched for again with spin–orbit coupling, so its gap with that may be too wide."]}, "run_times": {"this_property": ["r²SCAN single point, 2 runs (20 atoms): 14 s (12 k-points) and 76 s (48 k-points) on 4 vCPUs.", "r²SCAN single point with band energies, 2 runs (20 atoms, 12 k-points): 13 s (bands at 19 k-points) and 70 s (bands at 37 k-points) on 16 vCPUs.", "r²SCAN single point with band energies (20 atoms, 12 k-points, bands at 7 k-points): 30 s on 4 vCPUs (Intel Xeon).", "r²SCAN+SOC single point with band energies (20 atoms, 12 k-points, with a search for the band edges over many further k-points): 23 s on 16 vCPUs (AMD EPYC).", "Together these used 36 vCPU-minutes."]}}